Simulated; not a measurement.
{"formula": "KLiZrO3", "space_group": "Cmcm", "property": "refractive index and optical absorption", "method": {"name": "r²SCAN by independent particles, moved to HSE06's gap, without excitons, local fields, phonons or spin–orbit coupling", "program": "dft", "known_error": "In our tests on 54 crystals with direct gaps over 1.2 eV, it missed the refractive index measured below the gap by 3% on average, while Abbe numbers were about a quarter too high, and absorption near the edge was often only half the measured."}, "notes": ["Coordinates of k are in the reciprocal axes of the conventional cell.", "The remaining notes are on the crystal's structure and ground state.", "The gap in r²SCAN is typically 20 to 30% too narrow, by our tests."], "structure": {"cell": {"a": 3.271, "b": 11.852, "c": 8.4}, "sites": [["K", "4c", 0, 0.2732, 0.25], ["Li", "4c", 0, 0.553, 0.25], ["Zr", "4a", 0, 0, 0], ["O", "4c", 0, 0.9684, 0.25], ["O", "8f", 0, 0.3903, 0.5446]], "relaxed_in": "r²SCAN", "starting_structure": "a calculated one from the Alexandria database"}, "values": {"refractive_index_at_long_wavelengths": 1.82, "electronic_permittivity": 3.32, "refractive_index_at_589_nm": 1.85, "refractive_index_at_589_nm_by_polarisation": {"along a": 1.92, "along b": 1.78, "along c": 1.86}, "birefringence_at_long_wavelengths": 0.138, "birefringence_at_589_nm": 0.149, "abbe_number": 40, "onset_of_direct_absorption_at_1_per_μm_eV": 5.59, "onset_above_band_gap_eV": 0.32, "onset_of_direct_absorption_at_10_per_μm_eV": 6.09, "direct_absorption_at_589_nm_per_μm": 0, "efficiency_of_an_ideal_solar_cell_0.5_μm_thick_by_direct_absorption_percent": 0.0}, "ground_state": {"method": "r²SCAN", "program": "dft", "energy_above_hull_meV_per_atom": 18, "magnetic_order": "none"}, "notes_on_the_results": {"notes": ["Every transition is moved up by 1.09 eV, which makes the least direct gap 5.58 eV, as in HSE06. The band gap in HSE06 is 5.27 eV, and without phonons nothing is absorbed between the two.", "The transition across r²SCAN's least direct gap, at a point near k = (0.44, 1, 0), is weak: its Kane energy 2|p|²/m is 0.66 eV, as a mean over polarisations (0.00 along a, 0.00 along b and 2.0 along c). The first transition at that point whose mean Kane energy is 1 eV or more lies 0.60 eV higher.", "Some polarisation reaches 1 per μm at 5.58 eV, and at 6.06 eV all of them do, a spread of 0.48 eV. By axis, it is first reached at 5.91 eV along a, 6.06 eV along b and 5.58 eV along c.", "Up to 13 eV, the mean ε₂, smoothed by 0.1 eV, has peaks of 5.4 at 7.5 eV, 4.5 at 10.2 eV and 4.1 at 11.8 eV.", "The onsets share the error of HSE06's gap. In our tests on crystals other than halides to which it gave 4 to 6 eV, HSE06 missed 14 measured band gaps by 0.4 eV on average, nearly always too narrow, and 28 edges of absorption by as much, either way."]}, "run_times": {"this_property": ["HSE06 single point with band energies (12 atoms, 48 k-points, bands at 2 k-points): 16 s on 16 vCPUs (Intel Xeon).", "r²SCAN single point with independent-particle optics (12 atoms, 120 k-points, 60-point k-mesh for the optics, 88 bands, k·p interpolation between the k-points): 25 s on 4 vCPUs (Intel Xeon).", "r²SCAN single point with independent-particle optics (12 atoms, 120 k-points, 1 k-point for the optics, 31 empty bands): 8 s on 4 vCPUs (Intel Xeon).", "Together these used 6.5 vCPU-minutes."]}}